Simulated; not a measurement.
{"formula": "Rb2KMnF6", "space_group": "I4/m", "property": "band gap", "method": {"name": "HSE06, without phonons or spin–orbit coupling", "program": "dft", "known_error": "In our tests on 44 magnetic insulators of 3d metals, HSE06 missed the measured gap, mostly an edge of absorption, by 0.7 eV on average, and was usually too wide."}, "notes": ["The least direct gap is taken within one spin.", "Excitations within a partly filled d shell can absorb light far below this gap.", "Coordinates of k are in the reciprocal axes of the conventional cell.", "The remaining notes are on the crystal's structure and ground state.", "r²SCAN+U can choose the wrong magnetic order, or give one to a crystal that really has none."], "caution": "The crystal's structure or ground state is in some doubt; see the notes after the results.", "structure": {"cell": {"a": 6.094, "c": 9.303}, "sites": [["Rb", "4d", 0, 0.5, 0.25], ["K", "2a", 0, 0, 0], ["Mn", "2b", 0, 0, 0.5], ["F", "4e", 0, 0, 0.2734], ["F", "8h", 0.2371, 0.3421, 0]], "relaxed_in": "r²SCAN+U (U = 1.7 eV on Mn)", "starting_structure": "a calculated one from the Open Quantum Materials Database"}, "values": {"band_gap_eV": 3.7, "gap_type": "indirect, but nearly direct", "valence_top_at": "zone-boundary point k = (0.5, 0, 0.5)", "conduction_bottom_at": "zone-boundary point k = (0.5, 0.5, 0.5)", "least_direct_gap_eV": 3.72, "least_direct_gap_at": "zone-boundary point k = (0.5, 0.5, 0.5)", "sizes_of_the_largest_moments_within_atomic_spheres_μB": {"Mn": 3.3}}, "ground_state": {"method": "r²SCAN+U", "program": "dft", "energy_above_hull_meV_per_atom": 0, "band_gap_eV": 1.85, "magnetic_order": "ferromagnetic", "kind_of_order_is_decided_in_this_method": false}, "notes_on_the_results": {"notes": ["Both edges belong to the majority spin.", "The remaining notes are on the crystal's structure and ground state.", "The magnetic order is undecided, since the lowest states are too close to rank with confidence.", "The gap depends on the order: in r²SCAN+U and on the same k-points, another state, with opposed spins and no net moment, has a gap that is 0.11 eV wider."]}, "run_times": {"this_property": ["HSE06 single point with band energies (10 atoms, 4×4×4 k-mesh, bands at 1 k-point, spin-polarised): 22 s on 16 vCPUs (Intel Xeon)."]}}